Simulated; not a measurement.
{"formula": "MgCo4P12O36", "space_group": "P1", "property": "a calculation that gave no result", "of": {"calculation": "small strains"}, "method": {"name": "small strains, for the crystal as relaxed in r²SCAN+U (U = 2.3 eV on Co)", "program": "The DFT code for the ground state"}, "notes": ["The remaining notes are on the crystal's structure and ground state.", "r²SCAN+U can choose the wrong magnetic order, or give one to a crystal that really has none."], "caution": "The crystal's structure or ground state is in some doubt; see the notes after the results.", "structure": {"cell": {"a": 8.391, "b": 8.488, "c": 8.612, "alpha": 91.27, "beta": 90.38, "gamma": 90.24}, "sites": [["Mg", "1a", 0.0011, -0.0003, -0.0001], ["Co", "1a", 0.0228, 0.282, 0.7609], ["Co", "1a", 0.293, 0.7637, 0.9607], ["Co", "1a", 0.5223, 0.4915, 0.4658], ["Co", "1a", 0.7712, 0.9868, 0.2733], ["P", "1a", 0.1209, 0.8081, 0.2953], ["P", "1a", 0.184, 0.3157, 0.4297], ["P", "1a", 0.3352, 0.1471, 0.9246], ["P", "1a", 0.3536, 0.8283, 0.5591], ["P", "1a", 0.4478, 0.4394, 0.0644], ["P", "1a", 0.4648, 0.1205, 0.421], ["P", "1a", 0.6212, 0.949, 0.9188], ["P", "1a", 0.6844, 0.4563, 0.8052], ["P", "1a", 0.8295, 0.6178, 0.2932], ["P", "1a", 0.856, 0.9353, 0.6642], ["P", "1a", 0.9454, 0.3163, 0.1763], ["P", "1a", 0.9661, 0.6546, 0.8093], ["O", "1a", 0.0044, 0.67, 0.3499], ["O", "1a", 0.0204, 0.9404, 0.2324], ["O", "1a", 0.0352, 0.7609, 0.9361], ["O", "1a", 0.0608, 0.5162, 0.7605], ["O", "1a", 0.0566, 0.2626, 0.5354], ["O", "1a", 0.1058, 0.3601, 0.2682], ["O", "1a", 0.1935, 0.8585, 0.4592], ["O", "1a", 0.2446, 0.0093, 0.9884], ["O", "1a", 0.2475, 0.7491, 0.1908], ["O", "1a", 0.2566, 0.2295, 0.7942], ["O", "1a", 0.2885, 0.1688, 0.3723], ["O", "1a", 0.2908, 0.4479, 0.4819], ["O", "1a", 0.3037, 0.7992, 0.7208], ["O", "1a", 0.336, 0.5383, 0.9747], ["O", "1a", 0.3741, 0.2643, 0.0652], ["O", "1a", 0.432, 1.0015, 0.558], ["O", "1a", 0.4626, 0.7181, 0.4743], ["O", "1a", 0.4951, 0.4766, 0.2269], ["O", "1a", 0.5092, 0.0938, 0.8752], ["O", "1a", 0.5233, 0.8163, 0.9721], ["O", "1a", 0.5381, 0.0356, 0.2867], ["O", "1a", 0.5491, 0.2627, 0.4882], ["O", "1a", 0.5605, 0.5117, 0.6949], ["O", "1a", 0.6068, 0.4114, 0.9657], ["O", "1a", 0.6913, 0.9089, 0.7516], ["O", "1a", 0.7486, 0.7525, 0.2207], ["O", "1a", 0.7503, 0.5391, 0.427], ["O", "1a", 0.7573, 0.0029, 0.0213], ["O", "1a", 0.7924, 0.6046, 0.8619], ["O", "1a", 0.7912, 0.3241, 0.7575], ["O", "1a", 0.8219, 0.9754, 0.5028], ["O", "1a", 0.8372, 0.2148, 0.2654], ["O", "1a", 0.8717, 0.4882, 0.1598], ["O", "1a", 0.9296, 0.762, 0.6638], ["O", "1a", 0.9617, 0.0397, 0.7657], ["O", "1a", 0.9953, 0.2524, 0.0191]], "relaxed_in": "r²SCAN+U (U = 2.3 eV on Co)", "starting_structure": "a calculated one from the Materials Project"}, "ground_state": {"method": "r²SCAN+U", "program": "dft", "energy_above_hull_meV_per_atom": 23, "magnetic_order": "ferromagnetic", "kind_of_order_is_decided_in_this_method": false}, "notes_on_the_results": {"notes": ["It was stopped before it finished.", "The remaining notes are on the crystal's structure and ground state.", "The magnetic order is undecided, since the lowest states are too close to rank with confidence.", "The ground state's Fermi level lies less than 0.1 eV above a gap of about 0.5 eV, with 2 electrons between them for every 53 atoms, and less than 0.1 eV below a gap of about 0.6 eV, with 1 hole between them for every 53 atoms.", "The crystal comes out as a metal with its U, which suits insulators: a U favours moments, and an order of charges or orbitals that would open a gap can be missed."]}, "run_times": {"this_calculation": ["r²SCAN+U relaxation in a fixed cell, 12 runs (53 atoms, 6×6×6 k-mesh, spin-polarised): from 7.4 min (12 steps) to 52 min (30 steps) on 16 vCPUs, summing to 4.9 h.", "r²SCAN+U relaxation in a fixed cell, with its SCF unconverged, 7 runs (53 atoms, 6×6×6 k-mesh, spin-polarised): from 32 min to 5.2 h (3 steps) on 32 vCPUs (Intel Xeon), summing to 18 h.", "r²SCAN+U relaxation in a fixed cell, 4 runs (53 atoms, 6×6×6 k-mesh, spin-polarised): from 2.5 h (9 steps) to 5.5 h (19 steps) on 32 vCPUs (Intel Xeon), summing to 16 h.", "r²SCAN+U single point (53 atoms, 6×6×6 k-mesh, spin-polarised): 11 min on 16 vCPUs (Intel Xeon).", "Together these used 1194 vCPU-hours."]}}